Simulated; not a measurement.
{"formula": "WAs2", "space_group": "Cmc2_1", "property": "orbital make-up of the electronic states", "method": {"name": "r²SCAN, with Löwdin's projections of the states", "program": "our DFT code", "known_error": "In our tests on 61 crystals, our DFT code and VASP agreed within 0.05 eV on a centre and 1 point on a share nine times in ten, but another choice of orbitals often changes a share by 10 to 60% of itself, and typically moves a centre by 0.1 eV, or by 0.3 for an early metal's d and 0.7 for a metal's p."}, "notes": ["Our DFT code projects the states on free atoms' orbitals, made orthogonal by Löwdin's method, and our own script averages over energy, so counts and shares are approximate.", "A shell's centre is the mean energy of the middle 80% of its filled states, over all its element's atoms, and its marks are the means around their 10% and 90% points. Its count includes its share of the bonds, so a formally empty shell has one too.", "Energies are from the Fermi level, and states are counted down to −17 eV. A shell may have gaps between its marks, so its centre is a mean and needn't be a level. Weight in a distant band can pull a mark far out, and the centre too.", "Densities of states are of both spins, and are converged to about 5%, except beside narrow peaks and in dips. Those at the Fermi level are averaged over about 0.1 eV, so beside a steep edge they take in its tail.", "The rest of the states lies in shells that aren't named, such as most elements' outer s, or in no orbital, as between the atoms. Most metals' empty p shells aren't projected on, so their neighbours' counts and shares take in part of that weight.", "These states are calculated without spin–orbit coupling, which would split W 5d."], "caution": "The crystal's structure or ground state is in some doubt; see the notes after the results.", "structure": {"cell": {"a": 3.295, "b": 11.732, "c": 5.308}, "sites": [["W", "4a", 0, 0.0944, 0], ["As", "4a", 0, 0.2962, 0.209], ["As", "4a", 0, 0.4339, 0.8748]], "relaxed_in": "r²SCAN", "starting_structure": "a calculated one from the Alexandria database"}, "values": {"filled_shells": {"W 5d": {"electrons_per_atom": 5.2, "centre_eV": -2.99, "lower_mark_eV": -7.7, "upper_mark_eV": -0.7}, "As 4s": {"electrons_per_atom": 1.6, "centre_eV": -11.88, "lower_mark_eV": -14.2, "upper_mark_eV": -7.0}, "As 4p": {"electrons_per_atom": 3.4, "centre_eV": -4.42, "lower_mark_eV": -8.6, "upper_mark_eV": -1.9}}, "states_at_the_fermi_level_per_eV_per_atom": 0.18, "mean_states_per_eV_per_atom_in_ranges_from_the_fermi_level": {"−1.5 to 0 eV": 0.47, "−0.3 to 0 eV": 0.19, "0 to 0.3 eV": 0.15, "0 to 1.5 eV": 0.39}, "shares_at_the_fermi_level_percent": {"W 5d": 75, "As 4p": 18, "As 4s": 2, "the rest": 4}, "states_at_the_fermi_level_per_eV_per_atom_of_its_element": {"W 5d": 0.4, "As 4s": 0.007, "As 4p": 0.049}}, "ground_state": {"method": "r²SCAN", "program": "our DFT code", "energy_above_hull_meV_per_atom": 68, "magnetic_order": "none"}, "notes_on_the_results": {"notes": ["Within 1.5 eV of the Fermi level the density of states, per eV and atom and averaged over about 0.1 eV, is highest (0.66) at −0.65 eV. It stays above half of that from −1.68 to −0.38 eV, which reaches beyond those 1.5 eV. Within 1.5 eV of the Fermi level it is lowest (0.14) at +0.20 eV.", "The remaining notes are on the crystal's structure and ground state.", "Another structure of this formula, one from the Materials Project in space group C2/m, lies 51 meV per atom below the crystal."]}, "run_times": {"this_property": ["Our DFT code, r²SCAN single point with density of states (6 atoms, 847 k-points, 5,733-point k-mesh for the density of states): 59 s on 16 vCPUs (Intel Xeon)."]}}